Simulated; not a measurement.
{"formula": "BaIn2Te4", "space_group": "Cccm", "property": "infrared spectrum", "method": {"name": "r²SCAN+rVV10, from the harmonic vibrations at Γ and the Born charges, with the response to a field in r²SCAN", "program": "dft", "known_error": "In our tests of r²SCAN on 200 measured infrared and Raman lines of 41 crystals, half of the frequencies were within 1.6% and nine in ten within 7%, soft ones worst, but no intensity was compared with a measurement."}, "notes": ["By symmetry, the optical modes are 5Ag + 6B1g + 5B2g + 5B3g, seen in Raman spectra alone; 3B1u + 6B2u + 6B3u, seen in infrared spectra alone; and 3Au, seen in neither.", "Only a few kinds of bond are examined in naming a mode's motion, so it may also stretch others.", "The lines are at their harmonic, transverse frequencies. Stability away from Γ wasn't calculated. Intensities are areas, averaged over directions and for a mole of the formula as it's written. A relative one has the largest as 100, and is null where symmetry forbids the line. Brackets give the direction of the field that is absorbed. Only the main shares of the kinetic energy are given.", "The values leave out spin–orbit coupling.", "The remaining notes are on the crystal's structure and ground state.", "The gap in r²SCAN+rVV10 is typically 20 to 30% too narrow, by our tests.", "With spin–orbit coupling a gap in r²SCAN+rVV10 is usually too narrow, so it needn't be nearer the real one than the gap without."], "values": {"infrared_active_lines": 15, "strongest_line_cm-1": 143, "its_intensity_km_per_mol": 316, "total_intensity_km_per_mol": 998, "highest_polar_longitudinal_frequency_cm-1": 184, "lines": [{"frequency_cm-1": 31, "symmetry": "B3g", "relative_intensity": null, "raman_active": true, "kinetic_energy": "Ba 53%, Te 45%"}, {"frequency_cm-1": 32, "symmetry": "B3u (∥ a)", "relative_intensity": 0, "raman_active": false, "kinetic_energy": "Te 64%, In 35%"}, {"frequency_cm-1": 35, "symmetry": "B2u (∥ b)", "relative_intensity": 0, "raman_active": false, "kinetic_energy": "Te 64%, In 35%"}, {"frequency_cm-1": 39, "symmetry": "B2g", "relative_intensity": null, "raman_active": true, "kinetic_energy": "Te 63%, Ba 23%"}, {"frequency_cm-1": 40, "symmetry": "B3g", "relative_intensity": null, "raman_active": true, "kinetic_energy": "Te 54%, In 37%"}, {"frequency_cm-1": 45, "symmetry": "Au", "relative_intensity": null, "raman_active": false, "kinetic_energy": "Te 55%, In 45%"}, {"frequency_cm-1": 49, "symmetry": "B1g", "relative_intensity": null, "raman_active": true, "kinetic_energy": "In 49%, Te 46%"}, {"frequency_cm-1": 49, "symmetry": "B2g", "relative_intensity": null, "raman_active": true, "kinetic_energy": "Te 41%, In 31%, Ba 28%"}, {"frequency_cm-1": 50, "symmetry": "B3u (∥ a)", "relative_intensity": 2, "raman_active": false, "kinetic_energy": "Ba 54%, Te 34%"}, {"frequency_cm-1": 55, "symmetry": "Ag", "relative_intensity": null, "raman_active": true, "kinetic_energy": "In 54%, Te 46%"}, {"frequency_cm-1": 59, "symmetry": "B1u (∥ c)", "relative_intensity": 0, "raman_active": false, "kinetic_energy": "Te 50%, Ba 30%, In 20%"}, {"frequency_cm-1": 59, "symmetry": "B2u (∥ b)", "relative_intensity": 0, "raman_active": false, "kinetic_energy": "Te 44%, Ba 38%, In 19%"}, {"frequency_cm-1": 72, "symmetry": "B2g", "relative_intensity": null, "raman_active": true, "kinetic_energy": "Te 95%"}, {"frequency_cm-1": 80, "symmetry": "B3g", "relative_intensity": null, "raman_active": true, "kinetic_energy": "Te 95%"}, {"frequency_cm-1": 83, "symmetry": "Au", "relative_intensity": null, "raman_active": false, "kinetic_energy": "Te 100%"}, {"frequency_cm-1": 86, "symmetry": "B3g", "relative_intensity": null, "raman_active": true, "kinetic_energy": "Te 58%, Ba 36%"}, {"frequency_cm-1": 87, "symmetry": "B1g", "relative_intensity": null, "raman_active": true, "kinetic_energy": "Ba 38%, Te 37%, In 24%"}, {"frequency_cm-1": 90, "symmetry": "B3u (∥ a)", "relative_intensity": 4, "raman_active": false, "kinetic_energy": "Te 64%, Ba 29%"}, {"frequency_cm-1": 91, "symmetry": "Ag", "relative_intensity": null, "raman_active": true, "kinetic_energy": "Te 62%, In 38%"}, {"frequency_cm-1": 92, "symmetry": "B2u (∥ b)", "relative_intensity": 24, "raman_active": false, "kinetic_energy": "Te 64%, Ba 33%"}, {"frequency_cm-1": 96, "symmetry": "B1g", "relative_intensity": null, "raman_active": true, "kinetic_energy": "Ba 51%, Te 32%, In 17%"}, {"frequency_cm-1": 101, "symmetry": "B2g", "relative_intensity": null, "raman_active": true, "kinetic_energy": "Te 48%, Ba 45%"}, {"frequency_cm-1": 105, "symmetry": "B1u (∥ c)", "relative_intensity": 37, "raman_active": false, "kinetic_energy": "Ba 54%, Te 45%"}, {"frequency_cm-1": 112, "symmetry": "B3u (∥ a)", "relative_intensity": 0, "raman_active": false, "kinetic_energy": "Te 100%"}, {"frequency_cm-1": 119, "symmetry": "B2u (∥ b)", "relative_intensity": 10, "raman_active": false, "kinetic_energy": "Te 86%"}, {"frequency_cm-1": 131, "symmetry": "Ag", "relative_intensity": null, "raman_active": true, "kinetic_energy": "Te 91%", "motion": "stretches In–Te"}, {"frequency_cm-1": 132, "symmetry": "B1g", "relative_intensity": null, "raman_active": true, "kinetic_energy": "Te 88%", "motion": "stretches In–Te"}, {"frequency_cm-1": 140, "symmetry": "B3g", "relative_intensity": null, "raman_active": true, "kinetic_energy": "In 52%, Te 48%", "motion": "stretches In–Te"}, {"frequency_cm-1": 143, "symmetry": "B3u (∥ a)", "relative_intensity": 100, "raman_active": false, "kinetic_energy": "In 62%, Te 37%", "motion": "stretches In–Te"}, {"frequency_cm-1": 143, "symmetry": "Ag", "relative_intensity": null, "raman_active": true, "kinetic_energy": "Te 63%, In 37%", "motion": "stretches In–Te"}, {"frequency_cm-1": 143, "symmetry": "B2g", "relative_intensity": null, "raman_active": true, "kinetic_energy": "Te 53%, In 46%", "motion": "stretches In–Te"}, {"frequency_cm-1": 143, "symmetry": "B2u (∥ b)", "relative_intensity": 14, "raman_active": false, "kinetic_energy": "In 60%, Te 40%", "motion": "stretches In–Te"}, {"frequency_cm-1": 146, "symmetry": "B1g", "relative_intensity": null, "raman_active": true, "kinetic_energy": "Te 62%, In 32%", "motion": "stretches In–Te"}, {"frequency_cm-1": 166, "symmetry": "B1u (∥ c)", "relative_intensity": 47, "raman_active": false, "kinetic_energy": "In 53%, Te 47%", "motion": "stretches In–Te"}, {"frequency_cm-1": 170, "symmetry": "B3u (∥ a)", "relative_intensity": 39, "raman_active": false, "kinetic_energy": "In 58%, Te 42%", "motion": "stretches In–Te"}, {"frequency_cm-1": 170, "symmetry": "B2u (∥ b)", "relative_intensity": 37, "raman_active": false, "kinetic_energy": "In 57%, Te 43%", "motion": "stretches In–Te"}, {"frequency_cm-1": 179, "symmetry": "Au", "relative_intensity": null, "raman_active": false, "kinetic_energy": "In 54%, Te 46%", "motion": "stretches In–Te"}, {"frequency_cm-1": 195, "symmetry": "Ag", "relative_intensity": null, "raman_active": true, "kinetic_energy": "In 61%, Te 39%", "motion": "stretches In–Te"}, {"frequency_cm-1": 196, "symmetry": "B1g", "relative_intensity": null, "raman_active": true, "kinetic_energy": "In 66%, Te 34%", "motion": "stretches In–Te"}]}, "structure": {"cell": {"a": 7.177, "b": 12.089, "c": 12.185}, "sites": [["Ba", "4a", 0, 0, 0.25], ["In", "8l", 0.0017, 0.2611, 0], ["Te", "8k", 0.25, 0.25, 0.1787], ["Te", "8l", 0.2343, 0.9284, 0]], "relaxed_in": "r²SCAN+rVV10", "starting_structure": "a calculated one from the Materials Project"}, "ground_state": {"method": "r²SCAN+rVV10", "program": "dft", "energy_above_hull_meV_per_atom": 0, "magnetic_order": "none"}, "notes_on_the_results": {"notes": ["The Born charges, as means over directions and each element's atoms, are 2.70 for Ba, 2.80 for In and −2.08 for Te. A line's dipole needn't follow from the mean Born charges, since their principal values run from 2.02 to 3.07 for Ba, from 2.26 to 3.83 for In and from −2.59 to −1.51 for Te."]}, "run_times": {"this_property": ["r²SCAN+rVV10 finite-difference Γ-point phonons with their ground state (14 atoms, 48 k-points): 2.4 min on 16 vCPUs (AMD EPYC).", "r²SCAN DFPT permittivity and Born charges with their ground state (14 atoms, 48 k-points, further k-points of its own for the field's response): 86 s on 16 vCPUs (AMD EPYC).", "Together these used 61 vCPU-minutes."]}}